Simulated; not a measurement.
{"what": "The least recoil energy that knocks Cu off a surface, as in sputtering and in the ion step of plasma atomic layer etching", "surface": "bare Cu(111), then modified (added H: 6 in the cell, or 9.1 per nm²)", "kick": "It's given to the Cu atom, along the outward normal.", "series": "Other records change the material, its ending, the modifier, its coverage, the kicked atoms or the angle.", "method": "Born–Oppenheimer molecular dynamics in plane-wave PAW DFT, with r²SCAN in VASP, a cutoff of 400 eV and no dipole correction. It has a shifted 2×2 mesh, Gaussian smearing of 0.2 eV, whose free energy it follows, and the PAW files Cu and H.", "search": "The kicked atoms are given one common velocity, and the rest start still, at 0 K. Velocity Verlet moves them on VASP's forces, with no thermostat and a time step that keeps each move under about 0.1 Å. As bonds stretch, the electrons are solved again from spin-polarised starts, and a lower state is taken. A trial near the threshold then goes back to about where that state became the lower. The energy that it still gains is added to the outward motion of the kicked atoms and their ligands. A trial ends once the leading atom has turned back, or has come clear, with whatever it carries, by 2.5 Å more than the covalent radii's sum and at least 4 Å, or by 0.8 Å less once it's over the whole slab and pulled by under 0.2 eV/Å. One that does neither in 1.6 ps or 700 steps, or that nears the slab's next image, counts as not leaving. One that is clear counts as leaving if it has energy to spare. That is its kinetic energy along the normal, less the binding that remains and the numerical drift of the total energy, of which a hot molecule, or one with atoms that weren't kicked, is charged only its rise's share. The binding comes from the slab and the fragment calculated apart, each neutral and as it stands. Kicks are tried until one that takes it off and one that doesn't lie within 6%. That assumes that a stronger kick never does less, which can fail where the atom runs into others or can take them with it. Where that seemed likely, a weaker kick was tried too.", "limits": "This is one site and one direction, and counts only the first flight. What leaves is taken to be neutral, and the electrons stay in their lowest state that was found. Their total spin is free to change, which a real flight may be too quick for, and would then cost more. There are no vibrations, which would spread the threshold, and no spin–orbit coupling, which would lower it for a heavy open-shell atom. It isn't the ion energy at which sputtering begins, since an ion passes on only part of its energy, and that has to be turned outwards.", "check_against_measurements": "Three thresholds in r²SCAN were checked against electron-beam damage. A threshold's largest part is the energy to free an atom, which was checked by 24 elements' cohesive energies, without zero-point or spin–orbit terms. In r²SCAN those are a mean of 0.36 eV (6%) off, and the differences between elements 0.51 eV (25%), of which 94% have the right sign. The three thresholds meet the marks that were set beforehand, but those differences miss theirs, of 20%, so a comparison between elemental solids is rough. Cu's own cohesive energy is 3.86 eV, 10.7% over the measured one (Kittel, 2005). Its bonds to other elements weren't checked.", "slab": "Cu₆₀H₆, over 66 Å². The slab was cut from the bulk crystal, with 5 atomic layers. The lowest 2 are held at the bulk's places. The modified layer is the lowest, in r²SCAN+rVV10 in our DFT code, of those that learned potentials proposed after 12,163 trial structures. A plasma leaves a layer that is less ordered, and often thicker. Its lattice is r²SCAN+rVV10's, from our DFT code. Its free atoms were relaxed in r²SCAN in VASP, to a largest force of 0.03 eV/Å.", "threshold_in_r²SCAN": {"eV": 5.21, "between_eV": [4.995, 5.27], "found": "where the spare energy vanishes, by interpolation", "the_Cu_leaves_just_above_it_as": "Cu", "ratio_to_the_frozen_removal_energy": 1.04}, "the_kicked_atoms": {"about": "In r²SCAN, before the kick. Bonds are judged by distance, up to 1.25 times the covalent radii's sum, but none is counted between a compound's cations, and only one for an H on a non-metal. Bader's charges scatter by about 0.1 e between like atoms.", "kicked_mass_Da": 63.5, "depth_of_the_Cu_under_the_highest_atom_Å": 0.93, "bonds_to_the_rest_Å": {"Cu–Cu": [2.51, 2.51, 2.52, 2.52, 2.52, 2.52, 2.57, 2.59, 2.59], "Cu–H": [1.73, 1.74]}, "in_the_way": "Going straight, a kicked Cu would pass 1.46 Å from H 65. They're 1.73 Å apart at rest, and their covalent radii sum to 1.63. So it probably has to squeeze past, and the threshold may not be a measure of its bonds alone.", "Bader_charges_e": {"the_kicked_Cu": 0.17, "mean_of_the_atoms_that_hold_it": {"Cu": 0.07, "H": -0.26}}}, "frozen_removal_energy": {"about": "The energy to take the kicked atoms far away with every atom frozen, theirs and the slab's, as single points on the r²SCAN structure. The slab and the free atoms are each neutral, and each the lowest that a few starting spins led to. The other methods start from r²SCAN's electronic states, and only rVV10 has long-range dispersion. Nothing relaxes, so it's more than a desorption energy.", "eV": {"r²SCAN": 4.99, "r²SCAN+rVV10": 5.25, "PBEsol": 5.28, "RPBE": 3.78}, "the_methods": "agree that it costs energy", "spread_eV": 1.49, "spread_%_of_r²SCAN's": 29.9, "moments_in_r²SCAN_μB": {"free Cu": 1, "the slab that is left": 0.0}}, "trials_in_r²SCAN": [{"kick_eV": 4.246, "outcome": "the Cu turned back", "after_fs": 178, "steps_calculated": 82, "highest_rise_Å": 2.97, "drift_of_the_total_energy_%_of_the_kick": 1.0}, {"kick_eV": 4.995, "outcome": "Cu comes clear, but would fall back", "after_fs": 249, "steps_calculated": 146, "highest_rise_Å": 3.99, "kinetic_energy_along_the_normal_eV": 0.02, "binding_that_remains_eV": 0.14, "spare_eV": -0.19, "gained_by_changes_of_spin_state_eV": 0.04, "drift_of_the_total_energy_%_of_the_kick": 1.3}, {"kick_eV": 5.27, "outcome": "Cu leaves", "after_fs": 181, "steps_calculated": 103, "highest_rise_Å": 4.02, "kinetic_energy_along_the_normal_eV": 0.27, "binding_that_remains_eV": 0.16, "spare_eV": 0.05, "gained_by_changes_of_spin_state_eV": 0.04, "drift_of_the_total_energy_%_of_the_kick": 1.2}, {"kick_eV": 5.56, "outcome": "Cu leaves", "after_fs": 176, "steps_calculated": 95, "highest_rise_Å": 4.17, "kinetic_energy_along_the_normal_eV": 0.43, "binding_that_remains_eV": 0.13, "spare_eV": 0.29, "gained_by_changes_of_spin_state_eV": 0.04, "drift_of_the_total_energy_%_of_the_kick": 0.1}, {"kick_eV": 5.925, "outcome": "Cu leaves", "after_fs": 155, "steps_calculated": 87, "highest_rise_Å": 4.13, "kinetic_energy_along_the_normal_eV": 0.69, "binding_that_remains_eV": 0.13, "spare_eV": 0.57, "gained_by_changes_of_spin_state_eV": 0.04, "drift_of_the_total_energy_%_of_the_kick": -0.1}, {"kick_eV": 7.286, "outcome": "CuH leaves", "after_fs": 115, "steps_calculated": 69, "highest_rise_Å": 4.01, "kinetic_energy_along_the_normal_eV": 1.92, "binding_that_remains_eV": 0.14, "spare_eV": 1.77, "drift_of_the_total_energy_%_of_the_kick": 0.2}], "the_slowest_flight_that_left": {"about": "In r²SCAN, after the kick of 5.27 eV. The rise, the kinetic energy and the pull are along the normal, for the centre of mass of the kicked atoms with any ligands that hung on them, less any that have broken away. Their moment is that within the PAW spheres, which hold only part of it.", "columns": ["fs", "rise_Å", "kinetic_energy_eV", "the_cell's_potential_energy_eV", "pull_back_eV_per_Å", "moment_μB"], "rows": [[13.99, 0.55, 4.95, 0.28, 0.87, 0.0], [27.19, 1.06, 4.55, 0.74, 1.09, 0.0], [40.39, 1.53, 3.89, 1.41, 1.69, 0.0], [55.79, 2.02, 2.94, 2.3, 1.97, 0.0], [73.39, 2.51, 2.01, 3.24, 2.15, 0.0], [97.59, 3.01, 1.02, 4.21, 1.48, 0.0], [132.79, 3.52, 0.49, 4.73, 0.61, 0.24], [178.99, 4.0, 0.28, 4.9, 0.26, 0.3]], "hardest_pull_eV_per_Å": 2.2, "at_a_rise_of_Å": 2.71, "as_Cu_comes_clear": {"angle_from_the_normal_deg": 3, "kinetic_energy_of_its_sideways_motion_eV": 0.0, "kinetic_energy_of_the_slab_eV": 0.15, "largest_move_of_an_atom_of_the_slab_Å": 0.3}}, "least_energy_of_a_particle_that_could_give_the_kick": {"about": "By the kinematics of one elastic head-on collision, from the r²SCAN threshold. They hold only for one direct hit from behind the atom, as by an electron that has crossed a thin foil, and aren't thresholds for a plasma's ions.", "an_ion_eV": {"He": 23.4, "Ne": 7.12, "Ar": 5.5, "Kr": 5.31, "Xe": 5.93}, "an_electron_keV": 134.0}, "tests_of_the_method": {"The frozen removal energy in r²SCAN on a shifted 4×4 mesh": {"eV": 5.05, "difference_eV": 0.06, "difference_%": 1.2}, "The frozen removal energy in r²SCAN with harder or semicore PAW files at 600 eV": {"eV": 5.02, "difference_eV": 0.03, "difference_%": 0.5}}, "structure": {"about": "In Å, with atoms counted from 0.", "cell": [[8.721, 0.0, 0.0], [-4.36, 7.553, 0.0], [0.0, 0.0, 23.2]], "symbols": ["Cu", "Cu", "Cu", "Cu", "Cu", "Cu", "Cu", "Cu", "Cu", "Cu", "Cu", "Cu", "Cu", "Cu", "Cu", "Cu", "Cu", "Cu", "Cu", "Cu", "Cu", "Cu", "Cu", "Cu", "Cu", "Cu", "Cu", "Cu", "Cu", "Cu", "Cu", "Cu", "Cu", "Cu", "Cu", "Cu", "Cu", "Cu", "Cu", "Cu", "Cu", "Cu", "Cu", "Cu", "Cu", "Cu", "Cu", "Cu", "Cu", "Cu", "Cu", "Cu", "Cu", "Cu", "Cu", "Cu", "Cu", "Cu", "Cu", "Cu", "H", "H", "H", "H", "H", "H"], "positions": [[-1.454, 2.518, 2.0], [-1.454, 5.035, 2.0], [-3.634, 6.294, 2.0], [0.727, 1.259, 2.0], [0.727, 3.776, 2.0], [2.907, 0.0, 2.0], [2.907, 2.518, 2.0], [2.907, 5.035, 2.0], [0.727, 6.294, 2.0], [5.087, 1.259, 2.0], [5.087, 3.776, 2.0], [7.267, 0.0, 2.0], [-0.727, 1.259, 4.056], [-0.727, 3.776, 4.056], [-2.907, 5.035, 4.056], [1.454, 0.0, 4.056], [1.454, 2.518, 4.056], [-0.727, 6.294, 4.056], [3.634, 1.259, 4.056], [3.634, 3.776, 4.056], [1.454, 5.035, 4.056], [5.814, 0.0, 4.056], [5.814, 2.518, 4.056], [3.634, 6.294, 4.056], [-0.004, -0.006, 6.12], [-0.004, 2.512, 6.114], [-2.184, 3.771, 6.114], [-2.184, 6.288, 6.12], [2.177, 1.253, 6.115], [-0.004, 5.029, 6.12], [4.357, -0.006, 6.114], [4.356, 2.511, 6.12], [2.177, 3.77, 6.12], [2.177, 6.288, 6.115], [6.537, 1.253, 6.12], [4.357, 5.029, 6.114], [-3.634, 6.29, 8.198], [0.725, 1.255, 8.215], [-1.456, 2.514, 8.202], [-1.457, 5.033, 8.198], [2.905, -0.003, 8.202], [0.727, 3.772, 8.198], [0.725, 6.29, 8.215], [5.087, 1.255, 8.198], [2.903, 2.516, 8.198], [2.905, 5.032, 8.202], [7.263, -0.002, 8.198], [5.085, 3.773, 8.215], [-2.912, 5.026, 10.339], [1.449, -0.005, 10.339], [-0.728, 1.252, 10.338], [-0.731, 3.769, 10.195], [-0.728, 6.287, 10.339], [1.449, 2.509, 10.339], [1.449, 5.03, 10.339], [5.809, -0.009, 10.339], [3.629, 1.251, 10.195], [3.632, 3.77, 10.338], [3.629, 6.286, 10.195], [5.809, 2.513, 10.339], [5.074, 3.753, 11.269], [2.18, 3.776, 11.256], [0.713, 6.271, 11.27], [0.713, 1.236, 11.27], [-2.18, 1.259, 11.256], [-2.18, 6.294, 11.256]], "held_atoms": [0, 1, 2, 3, 4, 5, 6, 7, 8, 9, 10, 11, 12, 13, 14, 15, 16, 17, 18, 19, 20, 21, 22, 23], "kicked_atoms": [48], "direction_of_the_kick": [0, 0, 1], "moves_of_over_0.2_Å_by_the_end_of_the_trial_at_5.27_eV": {"Cu 48": [-0.01, -0.02, 4.02], "Cu 57": [-0.04, -0.01, 0.2], "Cu 59": [0.01, -0.03, 0.2], "H 60": [-0.12, -0.2, 0.18], "H 65": [0.14, 0.25, 0.07]}}, "run_times": ["r²SCAN relaxation in VASP (66 atoms): 1,585 s on 32 vCPUs (AMD EPYC).", "single point in VASP (r²SCAN), 11 runs (64 to 66 atoms): 252 to 1,169 s each on 32 vCPUs (AMD EPYC, Intel Xeon).", "single points of a free atom or molecule in VASP, in several spin states (r²SCAN), 3 runs (1 to 2 atoms): 79 to 137 s each on 16 vCPUs (AMD EPYC, Intel Xeon).", "a leg of a r²SCAN trajectory in VASP, 15 runs (66 atoms): 2,787 to 9,672 s each on 32 vCPUs (AMD EPYC, Intel Xeon).", "single points in VASP (r²SCAN, r²SCAN+rVV10, PBEsol, RPBE), 2 runs (65 to 66 atoms): 457 to 518 s each on 32 vCPUs (AMD EPYC, Intel Xeon).", "single points of a free atom or molecule in VASP, in several spin states (r²SCAN, r²SCAN+rVV10, PBEsol, RPBE) (1 atoms): 105 s on 16 vCPUs (AMD EPYC).", "r²SCAN single point in VASP, with Bader's charges by critic2 (66 atoms): 230 s on 32 vCPUs (AMD EPYC)."]}